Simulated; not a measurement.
{"formula": "MnAu2F8", "space_group": "P-1", "property": "a calculation that gave no result", "of": {"calculation": "a fit to the energies of spin orders", "settings": {"transition": "Néel"}}, "method": {"name": "a fit to the energies of spin orders, for the crystal as relaxed in r²SCAN+U+rVV10 (U = 1.7 eV on Mn)", "program": "The DFT code for the ground state"}, "notes": ["The remaining notes are on the crystal's structure and ground state.", "A non-collinear magnetic order, of which none was calculated, may be lower.", "In our tests on five chlorides and bromides, the gap in r²SCAN with a U was up to 1.5 eV too narrow. We have tested no fluoride, whose gap may be several eV too narrow.", "r²SCAN+U+rVV10 can choose the wrong magnetic order, or give one to a crystal that really has none."], "structure": {"cell": {"a": 4.613, "b": 6.176, "c": 6.18, "alpha": 91.98, "beta": 77.57, "gamma": 64.7}, "sites": [["Mn", "1a", 0, 0, 0], ["Au", "2i", 0.4496, 0.3268, 0.6813], ["F", "2i", -0.0163, 0.7945, 0.7981], ["F", "2i", 0.2246, 0.1116, 0.729], ["F", "2i", 0.3265, 0.4519, 0.3971], ["F", "2i", 0.4201, 0.7507, 0.0311]], "relaxed_in": "r²SCAN+U+rVV10 (U = 1.7 eV on Mn)", "starting_structure": "a calculated one from the Alexandria database"}, "ground_state": {"method": "r²SCAN+U+rVV10", "program": "dft", "energy_above_hull_meV_per_atom": 78, "magnetic_order": "antiferromagnetic"}, "notes_on_the_results": {"notes": ["The calculation in r²SCAN+U+rVV10 (U = 1.7 eV on Mn) gave no ordering temperature. The couplings were to be fitted to the energies of collinear orders. 15 runs were made, in cells of up to 22 atoms, of which 5 are left out, for moments that changed their sizes or directions. The k-meshes have 64 to 140 points. That leaves too few to fix the couplings, so there are no values. Spins that turn over or change size with their order don't follow a Heisenberg model.", "The remaining notes are on the crystal's structure and ground state.", "Another structure of this formula, one built by analogy with a form of NiAu₂F₈, in space group P2_1/c, lies 58 meV per atom below the crystal."]}, "run_times": {"this_calculation": ["r²SCAN+U+rVV10 single point, 15 runs (spin-polarised): from 9 s (11 atoms, 140 k-points) to 25 s (22 atoms, 80 k-points) on 16 vCPUs (AMD EPYC), summing to 4.2 min."]}}